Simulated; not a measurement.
{"formula": "BaVF5", "space_group": "C2/c", "property": "phonon spectrum", "method": {"name": "harmonic phonons by finite displacements in r²SCAN+U", "program": "Our DFT code for the forces and phonopy 4.13 for the interpolation, with our own scripts for the force constants and sums", "known_error": "In our tests of r²SCAN, 11 of 136 crystals with a measured structure had an imaginary mode, and in 7 crystals whose lowest mode was at 20i to 73i cm⁻¹, VASP's lay within 9 cm⁻¹ of it."}, "notes": ["The force constants are from frozen waves at 6 distinct wavevectors, on a superlattice that is at least 12 Å across.", "The LO–TO splitting is from Born charges and ε∞ found by perturbation theory in our DFT code with PBEsol+U, on the crystal as relaxed in PBEsol+U, with a U of 2.4 eV on V, so the longitudinal modes and the highest frequency are less sure than the rest.", "The optical frequencies at Γ are without the shift of the longitudinal modes.", "The zone's boundary is listed only where a wave doubles the cell.", "The dispersion's lines are in the reciprocal axes of the conventional cell, and run from Γ up to the wave that doubles the primitive cell. A point with * is interpolated, which is least sure for the lowest branches, and can make a real mode imaginary. At ζ = 0 the longitudinal modes have their shift for that direction.", "A negative frequency is an imaginary one.", "Wavevectors q are in the reciprocal axes of the conventional cell.", "The remaining notes are on the crystal's structure and ground state.", "In our tests on five chlorides and bromides, the gap in r²SCAN with a U was up to 1.5 eV too narrow. We have tested no fluoride, whose gap may be several eV too narrow.", "r²SCAN+U can choose the wrong magnetic order, or give one to a crystal that really has none."], "caution": "Some of these results are doubtful; see the notes after them.", "values": {"has_imaginary_modes": true, "most_imaginary_frequency_cm-1": -15, "most_imaginary_at": "q = (1, 0, 0)", "highest_frequency_cm-1": 663, "optical_frequencies_at_gamma_cm-1": [16, 31, 47, 91, 93, 102, 102, 104, 129, 135, 138, 140, 154, 179, 188, 198, 206, 227, 236, 237, 238, 247, 252, 255, 274, 279, 289, 290, 383, 391, 406, 432, 435, 473, 475, 537, 560, 563, 568], "highest_longitudinal_frequency_at_gamma_cm-1": 663, "frequencies_at_zone_boundary_cm-1": {"q = (1, 0, 0)": [-15, 34, 34, 40, 43, 57, 93, 98, 102, 108, 119, 124, 129, 132, 140, 155, 184, 188, 205, 206, 228, 232, 236, 237, 238, 247, 257, 276, 290, 294, 295, 384, 391, 406, 435, 474, 480, 481, 560, 561, 568, 573], "q = (0, 0, 1/2)": [25, 25, 58, 58, 59, 59, 95, 95, 98, 98, 106, 106, 133, 133, 152, 152, 189, 189, 203, 203, 233, 233, 240, 240, 245, 245, 268, 268, 281, 281, 338, 338, 424, 424, 444, 444, 475, 475, 565, 565, 573, 573], "q = (1/2, 1/2, 1/2)": [26, 46, 58, 58, 64, 70, 90, 95, 103, 103, 113, 118, 129, 131, 136, 145, 194, 195, 200, 201, 224, 225, 239, 241, 242, 244, 274, 274, 289, 295, 324, 327, 406, 406, 435, 444, 502, 505, 557, 564, 580, 581], "q = (1/2, 1/2, 0)": [28, 35, 47, 58, 63, 74, 76, 87, 98, 107, 120, 125, 129, 130, 140, 149, 178, 189, 191, 203, 223, 238, 241, 243, 246, 248, 253, 282, 292, 293, 300, 374, 391, 405, 425, 451, 481, 507, 537, 561, 568, 628], "q = (1, 0, 1/2)": [36, 36, 55, 55, 72, 72, 99, 99, 105, 105, 114, 114, 129, 129, 141, 141, 192, 192, 199, 199, 230, 230, 234, 234, 243, 243, 279, 279, 284, 284, 332, 332, 413, 413, 453, 453, 477, 477, 555, 555, 584, 584]}, "dispersion_cm-1": {"(ζ, 0, 0)": {"ζ = 0": [0, 0, 0, 16, 31, 47, 91, 93, 102, 104, 105, 129, 135, 140, 154, 176, 182, 188, 198, 206, 227, 236, 237, 238, 247, 252, 255, 274, 280, 289, 290, 383, 391, 406, 432, 435, 474, 475, 560, 563, 568, 663], "ζ = 1/2*": [7, 23, 26, 36, 49, 62, 90, 95, 98, 108, 116, 125, 133, 135, 146, 155, 182, 189, 202, 206, 226, 235, 238, 238, 242, 253, 259, 275, 281, 290, 293, 383, 391, 406, 445, 451, 474, 479, 543, 553, 570, 638], "ζ = 1": [-15, 34, 34, 40, 43, 57, 93, 98, 102, 108, 119, 124, 129, 132, 140, 155, 184, 188, 205, 206, 228, 232, 236, 237, 238, 247, 257, 276, 290, 294, 295, 384, 391, 406, 435, 474, 480, 481, 560, 561, 568, 573]}, "(0, ζ, 0)": {"ζ = 0": [0, 0, 0, 16, 31, 47, 91, 93, 102, 102, 120, 129, 138, 140, 154, 163, 179, 188, 206, 209, 227, 236, 237, 238, 247, 252, 256, 274, 279, 289, 291, 386, 391, 406, 432, 435, 473, 537, 559, 560, 563, 596], "ζ = 1/2*": [33, 38, 47, 54, 59, 73, 77, 91, 99, 105, 118, 124, 127, 138, 141, 149, 180, 189, 191, 202, 225, 237, 240, 241, 242, 246, 248, 290, 291, 293, 301, 374, 391, 405, 434, 434, 480, 551, 553, 556, 569, 581], "ζ = 1": [-15, 34, 34, 40, 43, 57, 93, 98, 102, 108, 119, 124, 129, 132, 140, 155, 184, 188, 205, 206, 228, 232, 236, 237, 238, 247, 257, 276, 290, 294, 295, 384, 391, 406, 435, 474, 480, 481, 560, 561, 568, 573]}, "(0, 0, ζ)": {"ζ = 0": [0, 0, 0, 16, 31, 47, 91, 99, 102, 104, 109, 129, 135, 140, 147, 154, 179, 188, 198, 207, 227, 236, 237, 238, 247, 252, 255, 274, 279, 290, 315, 383, 406, 432, 435, 447, 475, 475, 560, 563, 568, 579], "ζ = 1/4*": [20, 28, 31, 32, 55, 58, 82, 93, 102, 106, 117, 119, 127, 136, 149, 155, 187, 187, 195, 215, 218, 237, 238, 241, 248, 250, 258, 275, 277, 287, 321, 364, 415, 429, 438, 447, 475, 475, 563, 564, 569, 577], "ζ = 1/2": [25, 25, 58, 58, 59, 59, 95, 95, 98, 98, 106, 106, 133, 133, 152, 152, 189, 189, 203, 203, 233, 233, 240, 240, 245, 245, 268, 268, 281, 281, 338, 338, 424, 424, 444, 444, 475, 475, 565, 565, 573, 573]}}, "density_of_states": {"bin_width_cm-1": 40, "percent_of_modes": [5, 9, 13, 10, 7, 11, 10, 8, 2, 2, 6, 4, 3, 4, 5, 1, 0], "percent_imaginary": 0.1}, "mean_frequency_cm-1": null, "zero_point_energy_meV_per_atom": null, "vibrational_entropy_J_per_K_mol_atoms": null, "isochoric_heat_capacity_J_per_K_mol_atoms": null}, "structure": {"cell": {"a": 9.72, "b": 7.038, "c": 8.095, "beta": 114.36}, "sites": [["Ba", "4e", 0, 0.449, 0.25], ["V", "4a", 0, 0, 0], ["F", "4e", 0, 0.06, 0.25], ["F", "8f", 0.0132, 0.2714, 0.9709], ["F", "8f", 0.2124, 0.0193, 0.6071]], "relaxed_in": "r²SCAN+U (U = 1 eV on V)", "starting_structure": "a calculated one from the Alexandria database"}, "ground_state": {"method": "r²SCAN+U", "program": "our DFT code", "energy_above_hull_meV_per_atom": 62, "magnetic_order": "antiferromagnetic"}, "notes_on_the_results": {"notes": ["There are imaginary modes at 1 of the 6 wavevectors that were calculated. The lowest calculated mode is 15i cm⁻¹ at the zone-boundary point q = (1, 0, 0). It has 50% of its kinetic energy on Ba, 33% on F and 18% on V, and moves the atoms mostly along c. So the crystal would probably distort at 0 K, unless zero-point motion prevents it. Heat can make such a structure stable, which harmonic phonons can't show.", "The sums over the modes don't count as values, since they need every mode to be real. With every imaginary mode taken as a real one of the same size, the sums over the zone give a mean frequency of 248 cm⁻¹, a zero-point energy of 46.1 meV per atom, and at 298 K an entropy of 29.1 and a heat capacity of 21.5 J/(K·mol of atoms).", "The forces are those of its calculated antiferromagnetic order at 0 K.", "The remaining notes are on the crystal's structure and ground state.", "The crystal lies 62 meV per atom above another structure of this formula, one built by analogy with a form of BaMnF₅, in space group P2_12_12_1."]}, "run_times": {"this_property": ["Our DFT code, r²SCAN+U single point, 108 runs (spin-polarised): from 26 s (14 atoms, 128 k-points) to 4.0 min (28 atoms, 64 k-points) on 16 vCPUs, summing to 2.2 h.", "Our DFT code, PBEsol+U single point, 4 runs (14 atoms, spin-polarised): from 9 s (30 k-points, light settings) to 23 s (45 k-points) on 4 vCPUs (AMD EPYC), summing to 55 s.", "Our DFT code, PBEsol+U single point (14 atoms, 192 k-points, spin-polarised): 18 s on 16 vCPUs (AMD EPYC).", "Our DFT code, PBEsol+U search for the lowest filling of the orbitals, 2 runs (14 atoms, spin-polarised, light settings): 7 s (15 k-points) and 40 s (12 k-points) on 4 vCPUs (AMD EPYC).", "Our DFT code, PBEsol+U relaxation (14 atoms, 45 k-points, spin-polarised, 5 steps): 16 s on 16 vCPUs (AMD EPYC).", "Our DFT code, PBEsol+U single point with band energies, 2 runs (14 atoms, 192 k-points, spin-polarised): 20 s (bands at 48 k-points) and 42 s (bands at 179 k-points) on 16 vCPUs.", "Our DFT code, PBEsol+U DFPT permittivity and Born charges with their ground state (14 atoms, 75 k-points, further k-points of its own for the field's response, spin-polarised): 3.1 min on 16 vCPUs (Intel Xeon).", "phonopy, phonon spectrum and thermal properties from given force constants (14 atoms): 5 s on 4 vCPUs (AMD EPYC).", "phonopy, phonon density of states from given force constants (14 atoms): 3 s on 4 vCPUs (AMD EPYC).", "phonopy, phonon dispersion from given force constants (14 atoms): 2 s on 4 vCPUs (AMD EPYC).", "Together these used 37 vCPU-hours."]}}